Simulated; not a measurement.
{"formula": "Ta4CS5", "space_group": "C2/m", "property": "Bader charges", "method": {"name": "r²SCAN, with Bader's analysis of the density", "program": "our DFT code", "known_error": "In our tests on over 100 crystals, our DFT code's and VASP's mean charges of an element differed by 0.01 e in the median, and by about 0.3 e at most, in perchlorates, where our DFT code's match a calculation with all the electrons."}, "notes": ["Sites are numbered by element in the order of the structure's list, and are given only where an element's atoms differ by 0.05 e or more.", "A Bader charge is not an oxidation state: in a salt it's usually smaller, and in an alloy it also counts how the atoms share the space.", "Our own script averages the atoms' charges, and gives any maximum of the density on a bond between two like atoms of a non-metal or metalloid to those atoms.", "Electrons between the atoms, as in an electride, count as an atom's unless the density has a maximum there.", "The values leave out spin–orbit coupling."], "values": {"mean_charges_e": {"Ta": 1.82, "C": -2.13, "S": -1.03}, "charges_of_unlike_sites_e": {"Ta1": 1.85, "Ta2": 1.8, "S1": -1.13, "S2": -1.06, "S3": -0.95}, "mean_basin_volumes_Å3": {"Ta": 12.2, "C": 11.5, "S": 22.4}}, "structure": {"cell": {"a": 15.254, "b": 3.363, "c": 6.912, "beta": 103.43}, "sites": [["Ta", "4i", 0.1416, 0, 0.0751], ["Ta", "4i", 0.4987, 0, 0.2106], ["C", "2a", 0, 0, 0], ["S", "2c", 0, 0, 0.5], ["S", "4i", 0.3287, 0, 0.1658], ["S", "4i", 0.338, 0, 0.6609]], "relaxed_in": "r²SCAN", "starting_structure": "a calculated one from the Alexandria database"}, "ground_state": {"method": "r²SCAN", "program": "our DFT code", "energy_above_hull_meV_per_atom": 45, "magnetic_order": "none"}, "run_times": {"this_property": ["Our DFT code, r²SCAN single point with Bader charges (10 atoms, 525 k-points): 11 s on 16 vCPUs (AMD EPYC)."]}}